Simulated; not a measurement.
{"formula": "RbOs2O6", "space_group": "Fd-3m", "property": "relaxed structure and ground state", "method": {"name": "r²SCAN0", "program": "dft", "in_general": "The crystal is relaxed with density functional theory in a plane-wave PAW code, using r²SCAN0, a hybrid of r²SCAN with a quarter of exact exchange, with spin. DFT starts from a learned potential's guess (PET-MAD or PET-OMat) where that lies near the starting structure, and from the starting structure too where the guess goes far. A few collinear magnetic orders are tried wherever a moment survives, and the relaxation keeps the starting symmetry unless such an order lowers it. All this is at 0 K, for perfectly ordered crystals, without zero-point energy, spin–orbit coupling, a Hubbard U or long-range dispersion forces. Here r²SCAN relaxes each crystal first and searches its magnetic orders. r²SCAN0 then relaxes it again on a coarser k-mesh, and its energy is corrected to the usual mesh by the change that r²SCAN shows between the two. In HSE06, where we tested it, that leaves an error of about 2 meV per atom in an insulator, and up to 20 in a metal. Where both functionals give a crystal no moments and a gap of over 0.15 eV, and r²SCAN shows that the coarser mesh displaces its structure, that is corrected in the same way."}, "notes": ["r²SCAN0 began from r²SCAN's result, and ran on a coarser k-mesh. Its energy is corrected to the usual mesh by the change that r²SCAN shows between the two, which in a metal leaves it uncertain by 5 to 20 meV per atom."], "caution": "Some of these results are doubtful; see the notes after them.", "structure": {"origin_choice": 2, "cell": {"a": 10.056}, "sites": [["Rb", "8a", 0.125, 0.125, 0.125], ["Os", "16d", 0.5, 0.5, 0.5], ["O", "48f", 0.434, 0.125, 0.125]], "relaxed_in": "r²SCAN0", "starting_structure": "a measured one from the Crystallography Open Database", "before_relaxation": {"space_group": "Fd-3m", "origin_choice": 2, "cell": {"a": 10.114}, "sites": [["Rb", "8a", 0.125, 0.125, 0.125], ["Os", "16d", 0.5, 0.5, 0.5], ["O", "48f", 0.4332, 0.125, 0.125]]}}, "values": {"volume_Å3_per_atom": 14.13, "density_g_per_cm3": 7.34, "formation_energy_eV_per_atom": -1.206, "band_gap_eV": 0.0, "magnetic_order": "antiferromagnetic", "net_spin_moment_μB_per_formula_unit": 0.0, "largest_atomic_spin_moment_μB": 1.07}, "measured": ["Measured at 300 K: a = 10.114 Å (Galati et al., Journal of Materials Chemistry, 2006; COD 7202515). The relaxed volume is 1.7% smaller. In the measured cell, the relaxed fractional coordinates put every atom within 0.01 Å of its measured place."], "notes_on_the_results": {"notes": ["Relaxed RbOs₂O₆: space group Fd-3m, 18 atoms in the primitive cell, 14.13 Å³ per atom, 7.34 g/cm³", "Neighbours: Rb has 18 O (6 at 3.11 and 12 at 3.60 Å). Os has 6 O at 1.90 Å [OsO₆ octahedron]. O has 2 Os at 1.90 Å (139° apart) and 3 Rb (1 at 3.11 and 2 at 3.60 Å). The shortest Os–Os distance is 3.56 Å.", "Formation energy: −1.206 eV per atom, from bcc Rb (space group Im-3m), hcp Os (space group P6_3/mmc) and O₂ molecules.", "Magnetism: undecided, since r²SCAN0 can't rank its best parallel and opposed orders. The results here are for the one that is antiferromagnetic, with no net moment. Spins are opposed in 2/3 of the Os–Os pairs at 3.56 Å. The spins form (210) layers 1.1 Å apart, two up and two down. The moments within atomic spheres, whose radii are about 0.4 of each atom's shortest bond and so grow with it, are Os ±1.07 μB. r²SCAN searched the magnetic orders from six collinear starts, and its best with opposed spins was then relaxed in r²SCAN0, as were parallel spins. In r²SCAN0 it lies 22 meV per Os below them, give or take 90 on these k-meshes, which is too little to rank them. The order that can't be ranked against this one has a net moment. In r²SCAN itself, the best order with opposed spins lies 63 meV per Os below parallel spins.", "This order shifts atoms by up to 0.05 Å, which is averaged out in the structure above.", "r²SCAN had relaxed the crystal to 14.36 Å³ per atom.", "Band gap (r²SCAN0): none, so it is a metal. The run keeps the crystal's symmetry, so it would miss a gap that needs orbitals or charges to order."]}, "run_times": {"this_calculation": ["r²SCAN single point, 11 runs: from 17 s (18 atoms, 4×4×4 k-mesh, spin-polarised, light settings) to 67 s (36 atoms, 16 k-points, spin-polarised) on 4 vCPUs (Intel Xeon), summing to 8.2 min.", "r²SCAN single point, 7 runs (36 atoms, spin-polarised): from 21 s (32 k-points, light settings) to 60 s (245 k-points) on 16 vCPUs (AMD EPYC), summing to 4.6 min.", "r²SCAN relaxation, 4 runs (spin-polarised): from 12 s (18 atoms, 6×6×6 k-mesh, 4 steps) to 76 s (36 atoms, 72 k-points, 7 steps) on 16 vCPUs, summing to 2.5 min.", "r²SCAN+U single point, 16 runs (18 atoms): from 7 s (3×3×3 k-mesh, spin-polarised, light settings) to 88 s (4×4×4 k-mesh, spin-polarised) on 4 vCPUs, summing to 12 min.", "r²SCAN+U single point, 4 runs (spin-polarised): from 9 s (36 atoms, 32 k-points, light settings) to 81 s (18 atoms, 7×7×7 k-mesh) on 16 vCPUs, summing to 1.9 min.", "r²SCAN+U search for the lowest filling of the orbitals, 2 runs (18 atoms, 2×2×2 k-mesh, spin-polarised, light settings): 39 s to 4.9 min each on 4 vCPUs (Intel Xeon).", "r²SCAN0 single point, 4 runs (36 atoms, 16 k-points, spin-polarised): 4.7 to 15 min each on 32 vCPUs (AMD EPYC), summing to 35 min.", "r²SCAN0 single point, 2 runs (18 atoms, 32 k-points): 25 to 33 s each on 16 vCPUs.", "PBEsol+U single point, 10 runs (36 atoms, 4 k-points, spin-polarised): 10 to 51 s each on 4 vCPUs, summing to 4.6 min.", "PBEsol+U search for the lowest filling of the orbitals, 2 runs (36 atoms, 4 k-points, spin-polarised, light settings): 3.5 to 14 min each on 4 vCPUs (Intel Xeon).", "r²SCAN0 single point (36 atoms, 16 k-points, spin-polarised): 4.3 min on 32 vCPUs (AMD EPYC).", "r²SCAN0 relaxation, 2 runs (36 atoms, 16 k-points, spin-polarised, 5 steps): 15 to 18 min each on 32 vCPUs (AMD EPYC).", "Together these used 45 vCPU-hours."]}}